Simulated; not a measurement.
{"fragment": "H2", "formula": "H2", "covered_by": "(MeCp)*, 4 in the cell, or 2.5 a nm²", "abbreviations": {"MeCp": "methylcyclopentadienyl, C6H7"}, "face": "Ru(0001)", "about": "Part of a network of reactions for the thermal atomic layer deposition of Ru on itself. The slab was cut from the crystal at rev-vdW-DF2's lattice (a = 2.711, c = 4.276 Å), and is 6.4 Å thick, with its lowest 50% of atoms held. In rev-vdW-DF2's tests of this slab with Cl, CO and an adatom, a finer k-mesh than the energies' moved an energy of adsorption by up to 0.01 eV (0.5%), a wider cell (where the site was the same) by 0.01 eV (0.6%), and more held layers by 0.07 eV (3.3%), where the percentages are of those energies' mean size.", "method": "Plane-wave PAW DFT in our DFT code. rev-vdW-DF2 made the structures and vibrations, from starts that learned potentials proposed, and r²SCAN+rVV10, optB88-vdW and RPBE are single points on those structures. optB88-vdW is close kin to rev-vdW-DF2, so their agreement shows little. RPBE has no dispersion, so it binds large fragments too weakly, to the slab and to each other. A star marks what is adsorbed. Energies are electronic, with no zero-point energy unless they say so. PET-MAD ran with D3 dispersion. The slab is Ru100, with its lowest 50 atoms held, in a cell of 1.59 nm² by 22.5 Å, with a dipole correction. Its k-mesh is 2×2 shifted for structures and 3×3 shifted for energies, which are extrapolated from a Gaussian smearing of 0.2 eV. Each energy had a search for lower electronic states. rev-vdW-DF2's also tested for a magnet, and the other methods have spin only where it found one. In a bond or a structure the slab's atoms are marked (s) and the layer's (l), and z is from the slab's highest atom under the layer alone. Atoms count as bonded within 1.22 times the sum of their covalent radii plus 0.1 Å, and hollows of different stacking aren't told apart. Wavenumbers are with the slab held still, so by the reduced mass the stretch of a bond to one of its atoms is too low, by up to about half where that atom is much the lighter. The layer is held still too, so the stretch of a heavy atom's bond to one of its light atoms can be several times too low. The layer's copies are spectators, and whatever the equation names is added to them. Every structure has that same count, which stay whole on the slab but are arranged anew, and its energy is taken against the layer alone, as its own search arranged it, which needn't be the lowest way. What is added can squeeze the spectators into the rest of a small cell, which can cost more than on a wide face at this coverage. Only a metal atom that is added, bare or in a complex, may bond to spectators, and not if one of its ligands is their like. Any other bond to one counts as another species, and so as another step. Whether such a layer would form, or last at a process's temperature, isn't tested here.", "the_layer_alone_in_rev-vdW-DF2": {"copies_by_their_bonds": {"C to 1 Ru (×5)": 3, "C to 1 Ru (×4); C to 2 Ru": 1}}, "known_errors": ["Against 9 binding energies of H, O and small molecules on Ru, Rh and Ir, derived from measurements, the mean absolute error was 0.33 eV (29% of the mean size) in rev-vdW-DF2, 0.49 (43%) in r²SCAN+rVV10, 0.33 (29%) in optB88-vdW and 0.29 (25%) in RPBE. In rev-vdW-DF2, all of them were too strong. RPBE's error is mostly that of NH₃ and two alkanes, which it binds too weakly or not at all. In rev-vdW-DF2, 7 differences between them of over 0.2 eV (0.61 on average) were 25% off, and 100% had the right sign. So rev-vdW-DF2 missed our pass mark (0.2 eV and 25%, with differences under 50% off and 85% right in sign). Trends between faces are barely tested. No measured case had a halogen, a precursor or a large ligand, or was on Mo or a compound.", "That check is of clean faces. Among spectators only two values were checked, water's binding among O on Ru and CO's barrier to burning among O on Rh (with 0.44 of a layer, against the measured 0.5), and the mean absolute error was 0.18 eV (20% of the mean size) in rev-vdW-DF2, 0.33 (37%) in r²SCAN+rVV10, 0.18 (21%) in optB88-vdW and 0.27 (30%) in RPBE. These are too few for a pass.", "A lower arrangement may exist. A fragment that is no step's reactant has seldom had such a start.", "Of 161 random states and tops on covered faces, a search twice as long from another seed found one lower by over 0.1 eV for 29 (18%), by 1.12 eV at most, and only a higher one for 25. It found one for 1 of the 2 that had none.", "In 14 random cases with no spin in the narrower cells, VASP's r²SCAN+rVV10 gave the saddles' heights over their two ends within 0.008 eV of this program's on average (1.0% of their mean size), and 0.04 eV at worst."], "search": "The learned potential PET-MAD relaxed 56 starts, and then 32 changes to the lowest. The starts brought the free molecule down onto the layer or into a hole in it, or took its poses from the clean face, so a lower form may lie behind a barrier. Some were set aside, as it broke up (3 starts). Another learned potential relaxed the lowest again. DFT relaxed 5 of the proposed structures. The given state is from one that was taken from the path of a step.", "reaction": "H2(g) → H2*", "its_energy_eV": {"covered": {"rev-vdW-DF2": -0.36, "r²SCAN+rVV10": -0.53, "optB88-vdW": -0.27, "RPBE": -0.01, "range": "0.52 eV, 178% of their mean size (0.26 eV without RPBE)", "signs": "too near zero to tell"}, "clean": {"rev-vdW-DF2": -0.52, "r²SCAN+rVV10": -0.69, "optB88-vdW": -0.44, "RPBE": -0.28}}, "rise_from_the_clean_face_eV": {"rev-vdW-DF2": 0.17, "r²SCAN+rVV10": 0.16, "optB88-vdW": 0.17, "RPBE": 0.28, "range": "0.12 eV, 62% of their mean size (0.01 eV without RPBE)", "signs": "agree"}, "entrance": "PET-MAD pressed the molecule through the layer onto the slab and lifted it off in several ways, and DFT relaxed only the highest point of the lowest one or two, with the height of its centre held and springs that keep its bonds from stretching far, which can raise it. A point whose layer then moved by over 0.8 Å is passed over, so the easiest way in may be lower. It lay 4.6 Å from the slab, and at -0.05 eV against the free molecule in rev-vdW-DF2. So no clear barrier over the gas was seen, but the potential may hide one further in.", "in_rev-vdW-DF2": {"bonded": "H to 1 Ru (×2)", "bonded_on_the_clean_face": "H to 1 Ru (×2)", "bonds_to_the_slab_Å": {"H1–Ru(s)": [1.71], "H2–Ru(s)": [1.7]}, "own_bonds_Å": {"H1–H2": 0.98}, "bader_charge_e": -0.11, "bader_charges_e": {"H1": -0.06, "H2": -0.06}, "work_function_eV": {"the_layer_alone": 3.59, "with_it": 3.54}, "wavenumbers_cm-1": "211 400 453 594 1816 2013", "to_the_nearest_spectators_Å": ["H1–H(l) 2.19", "H2–H(l) 2.32", "H2–H(l) 2.36"], "structure_Å": "H1 0.00 0.00 1.55; H2 -0.06 -0.98 1.55; Ru(s) 0.01 -0.51 -0.08; H(l) 1.53 0.91 2.82; H(l) -2.16 -0.87 2.53; H(l) -0.97 -2.91 2.55"}, "notes": ["Some of the clean face's values are from a cell of another width."], "doubts": ["Some of these results are doubtful; see the notes after them."], "notes_on_the_results": {"doubts": ["In rev-vdW-DF2 3 of 5 starts of H2* didn't stay as they were. The lowest of those became 2 H*, 0.75 eV below the given state, which may be short-lived.", "On PET-MAD 9 of 40 starts of H2* on the clean face broke up, so it may split as it lands. Its state is only the lowest that stayed whole."]}, "run_times": ["a search for a fragment's layers with the learned potential PET-MAD (217 atoms): 6,153 s on 16 vCPUs (AMD EPYC).", "anneals by molecular dynamics, and relaxations with a learned potential, and not DFT (152 atoms): 63 s on one shared H100.", "relaxations with a learned potential, and not DFT, 2 runs (152 to 154 atoms): 2 to 3 s each on one shared H100.", "rev-vdW-DF2 relaxation of a slab in our DFT code, 9 runs (152 to 154 atoms): 74 to 2,247 s each on 16 vCPUs (AMD EPYC, Intel Xeon).", "rev-vdW-DF2 single point on a slab in our DFT code, with a search for lower electronic states, 6 runs (152 to 154 atoms): 56 to 2,230 s each on 16 vCPUs (AMD EPYC, Intel Xeon).", "a search for a fragment's poses with the learned potential PET-MAD (102 atoms): 235 s on 16 vCPUs (AMD EPYC).", "a search for a fragment's poses among spectators with the learned potential PET-MAD (154 atoms): 853 s on 16 vCPUs (AMD EPYC).", "r²SCAN+rVV10 single point on a slab in our DFT code, with a search for lower electronic states, 4 runs (152 to 154 atoms): 476 to 825 s each on 16 vCPUs (AMD EPYC, Intel Xeon).", "optB88-vdW single point on a slab in our DFT code, with a search for lower electronic states, 4 runs (152 to 154 atoms): 133 to 408 s each on 16 vCPUs (AMD EPYC, Intel Xeon).", "RPBE single point on a slab in our DFT code, with a search for lower electronic states, 4 runs (152 to 154 atoms): 87 to 204 s each on 16 vCPUs (AMD EPYC, Intel Xeon).", "rev-vdW-DF2 force constants of an adsorbate by finite differences in our DFT code (154 atoms): 370 s on 16 vCPUs (Intel Xeon).", "rev-vdW-DF2 relaxation with a molecule's height held in our DFT code, with the learned potential PET-MAD choosing the steps, 2 runs (154 atoms): 323 to 583 s each on 16 vCPUs (Intel Xeon)."]}